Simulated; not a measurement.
{"formula": "Gd2O3", "space_group": "Ia-3", "property": "surface energy and band edges", "of": {"face": "(1 1 0)", "terminations": ["Gd4O6, with GdO2 at 1.65 Å beneath it as cut", "GdO2, with O at 0.17 Å beneath it as cut"]}, "method": {"name": "r²SCAN on a slab, with HSE06 for the band edges that are marked so", "program": "dft", "known_error": "Magnets with a gap are untested, and on ten faces of other crystals ionisation energies were on average 0.8 eV too low in r²SCAN and 0.4 eV off in HSE06, and up to 1.7 and 1.1 too low."}, "notes": ["The slab was started in the crystal's magnetic order, and no other was tried at the face.", "The band edges are the crystal's own, and leave out the face's states in the gap, which either side may hold.", "The moments are sizes, for each element's outermost atoms, however deep those lie. Each is within a sphere whose radius is about 0.4 of its atom's shortest bond, so a change in that bond at the face changes the value by that alone.", "The cut breaks 14.5 Gd–O (2.29 to 2.38 Å) bonds per nm², for the two new faces together.", "The slab's two sides differ, so its energy and stress are their means, and any pair of numbers is in the order of the terminations.", "The slab's atoms weren't shaken in DFT, so any distortion that orders the orbitals at the face may have been missed. In our tests with a U on six faces whose ions have a choice of orbitals, shaking lowered two surface energies, by 12 and 23%.", "The slab is bare and stoichiometric. A learned potential (PET-OMat, with Tb for Gd) chose its cut and starting positions, from which r²SCAN relaxed it, with its middle held. A reconstruction may have been missed.", "The remaining notes are on the crystal's structure and ground state.", "The gap in r²SCAN is typically 20 to 30% too narrow, by our tests.", "r²SCAN can choose the wrong magnetic order, or give one to a crystal that really has none."], "caution": "The crystal's structure or ground state is in some doubt; see the notes after the results.", "structure": {"cell": {"a": 10.801}, "sites": [["Gd", "8a", 0, 0, 0], ["Gd", "24d", 0.2814, 0, 0.25], ["O", "48e", 0.0993, 0.1408, 0.6293]], "relaxed_in": "r²SCAN", "starting_structure": "a measured one from the Crystallography Open Database", "slab": {"atoms": 120, "thickness_A": 22.9, "surface_cell": {"a": 9.35, "b": 9.35, "gamma": 109.5}}}, "values": {"mean_surface_energy_J_per_m2": 1.22, "ionisation_energy_eV": [4.73, 4.92], "electron_affinity_eV": [0.82, 1.01], "ionisation_energy_hse06_eV": [5.53, 5.72], "electron_affinity_hse06_eV": [0.38, 0.56], "filled_surface_states_above_valence_top_eV": 0.24, "empty_surface_states_below_conduction_bottom_eV": 0.44, "mean_tensile_surface_stress_averaged_over_directions_N_per_m": 0.2, "outer_atoms_move_out_from_slab_middle_A": [{"Gd": -0.15, "O": {"least": -0.26, "greatest": 0.02}}, {"O": -0.08, "Gd": -0.18}], "moment_within_spheres_of_topmost_atoms_μB": [{"Gd": 6.77}, {"Gd": 6.77}], "their_moment_within_spheres_in_the_crystal_μB": [{"Gd": 6.85}, {"Gd": 6.85}]}, "measured": ["Measured on Gd2O3 (Ia-3): electron affinity 2.5 eV."], "ground_state": {"method": "r²SCAN", "program": "dft", "energy_above_hull_meV_per_atom": 0, "magnetic_order": "ferrimagnetic", "kind_of_order_is_decided_in_this_method": false}, "notes_on_the_results": {"notes": ["The remaining notes are on the crystal's structure and ground state.", "The magnetic order is undecided, since the lowest states are too close to rank with confidence. Its opposed Gd moments are equal, as in an antiferromagnet, and it counts as ferrimagnetic only because no symmetry relates their sites."]}, "run_times": {"this_property": ["The learned potential PET-OMat, first guess at the structure, which DFT may not use (40 atoms): 7 s on 4 vCPUs (AMD EPYC).", "The learned potential PET-OMat, screening and relaxations of candidate slabs, 3 runs: from 82 s (at most 96 atoms, 1 face) to 4.6 min (at most 185 atoms, 5 faces) on 16 vCPUs (AMD EPYC), summing to 7.8 min.", "r²SCAN relaxation in a fixed cell, 2 runs (4 k-points, spin-polarised, cell with vacuum, 4 steps): 2.4 h (160 atoms) and 4.0 h (240 atoms) on 32 vCPUs (Intel Xeon).", "r²SCAN relaxation in a fixed cell, 2 runs (4 k-points, spin-polarised, cell with vacuum, 4 steps): 7.8 min (80 atoms) and 60 min (120 atoms) on 16 vCPUs (AMD EPYC).", "r²SCAN single point, 2 runs (4 k-points, spin-polarised, cell with vacuum): 29 min (160 atoms) and 62 min (240 atoms) on 32 vCPUs (Intel Xeon).", "r²SCAN single point, 6 runs (spin-polarised): from 43 s (40 atoms, 32 k-points) to 69 min (120 atoms, 9 k-points, cell with vacuum) on 16 vCPUs, summing to 2.2 h.", "r²SCAN single point with band energies (240 atoms, 4 k-points, bands at 14 k-points, spin-polarised, cell with vacuum): 2.8 h on 32 vCPUs (Intel Xeon).", "r²SCAN single point with band energies, 2 runs (spin-polarised): 39 s (40 atoms, 3×3×3 k-mesh, bands at 1 k-point) and 1.7 h (120 atoms, 9 k-points, bands at 14 k-points, cell with vacuum) on 16 vCPUs (AMD EPYC).", "r²SCAN single point with band energies (40 atoms, 2×2×2 k-mesh, bands at 1 k-point, spin-polarised): 1.7 min on 4 vCPUs (AMD EPYC).", "HSE06 single point (40 atoms, 2×2×2 k-mesh, spin-polarised): 13 min on 16 vCPUs (AMD EPYC).", "HSE06 single point (80 atoms, 4 k-points, spin-polarised, cell with vacuum): 3.1 h on 32 vCPUs (Intel Xeon).", "Together these used 528 vCPU-hours.", "These runs were for 2 cuts of its faces together."]}}